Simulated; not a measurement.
{"molecule": "PHMe2", "what": "The cross section and rate for the ionisation of dimethylphosphine by electrons, with its polarisability, in the gas", "formula": "C2H7P", "ligands": {"Me": "methyl"}, "about": "Each species is calculated as one molecule in vacuum, in its lowest form found. Molecules are chosen to fill series, and some have never been made.", "series": ["The ions of MHMe2, in the gas", "The ions of PMe2X, in the gas", "The ions of PHX2, in the gas", "The ions of PH₃₋ₙMeₙ, in the gas", "The ions of PHMeₙ, in the gas"], "method": {"structure": "The lowest form found of the neutral, a singlet, from starts that the learned potential OrbMol-v2 proposed. It was relaxed in ωB97X-D3(BJ), in PySCF.", "cross_section": "The binary-encounter-Bethe (BEB) model of Kim and Rudd (Phys. Rev. A 50, 3954), a formula with no fitted constant, on the binding and kinetic energies of Hartree–Fock orbitals from PySCF 2.15.1. Those are in def2-TZVP. The level with the largest share (96%) of the orbital that ωB97X-D3(BJ)'s ion lacks is moved to ωB97M-V's vertical ionisation energy, as is any that lies above that, and the others keep Hartree–Fock's energies, which are often too deep. The rates depend strongly on those levels, so they're rougher than the peak. It's the total over all the ions that a collision gives, but leaves out excitation followed by autoionisation. Orbitals of like energies are listed together. Atoms beyond Ne have that basis uncontracted, and SBKJC core potentials, after Huo and Kim (Chem. Phys. Lett. 319, 576). Ionisation from those cores is left out.", "on_G₀W₀'s_levels": "The same sum, on ωB97X-D3(BJ)'s orbitals in that basis, with their binding energies from PySCF's G₀W₀ (density-fitted, by analytic continuation), and with no level moved. Each estimates a band of the photoelectron spectrum, without spin–orbit coupling, though beyond about 20 eV a real band often breaks up into satellites. Levels that DFT puts deeper than 40 eV only keep DFT's energies, and are marked so. A level's make-up is Löwdin's, in the free atoms' orbitals.", "dipole_and_polarisability": "ωB97M-V without its VV10 term, in PySCF, with all electrons in x2c-TZVPPall and diffuse functions. The polarisability is the electronic part alone, from the dipole in small static fields."}, "checks_against_measurements": ["On 13 measured peak cross sections of main-group molecules (etchants, CO2 and halides of Si, Ga, Ge and Sn), BEB on Hartree–Fock's levels is off by a mean of 1.54 Å² (20.6%), and it misses the limits that were set beforehand (20% in values, 50% in their differences, and 85% of those with the right sign). Its mean signed error is -9.8%, and its largest is 3.71 Å². Its differences between related molecules are 38% off, and 10 of the 11 that are clearly not zero have the right sign. On those 13, BEB on G₀W₀'s levels is off by 22.7%, and misses the limits too. On 7 more (alcohols, oxides of nitrogen and C2H2), which are too few to judge, the two are off by 12.5% and 20.6%, or 16.1% and 19.5% with a rough value for SiMe4.", "The rates, and the cross sections away from the peak, aren't checked.", "On 240 measured photoelectron bands up to 20 eV, of 50 small closed-shell molecules with no metal (matched in order), G₀W₀ is off by a mean of 0.24 eV (1.6%) and at most 1.0 eV, which passes the limit of 3% that was set beforehand. On 58 measured first bands of closed shells, many with heavy atoms, G₀W₀ is off by a mean of 0.15 eV (1.3%) and at most 0.5 eV, which passes the limit of 3% that was set beforehand. Radicals' aren't checked.", "On 16 measured polarisabilities (of hydrides, halides, three metallocenes and OsO4), ωB97M-V is off by a mean of 0.31 Å³ (3.6%), which passes the limit of 6% that was set beforehand, as do its trends. It had no case like this one, so this counts as unchecked."], "vertical_ionisation_energy_eV": {"ωB97M-V": 9.01, "PBE0-D3(BJ)": 8.86, "r²SCAN-D4": 8.79, "B2GP-PLYP-D3(BJ)": 8.93, "CCSD(T)": 9.07}, "Hartree–Fock_orbitals_[binding_eV,kinetic_eV,electrons]": [[9.3, 18.3, 2, "moved to the ionisation energy"], [12.6, 28.3, 2], [12.9, 23.4, 2], [15.1, 26.3, 4], [16.0, 23.2, 4], [20.4, 18.9, 2], [25.5, 33.7, 2], [27.3, 26.2, 2], [305.4, 435.9, 4]], "BEB_cross_section_Å²": {"10 eV": 0.23, "12 eV": 0.694, "15 eV": 1.64, "20 eV": 3.92, "30 eV": 7.16, "50 eV": 9.6, "70 eV": 9.94, "100 eV": 9.47, "200 eV": 7.26, "500 eV": 4.14, "1000 eV": 2.48}, "its_peak": {"eV": 68, "Å²": 9.95}, "BEB_rate_coefficient_for_Maxwellian_electrons_m³_per_s": {"kT = 2 eV": {"value": 3.6e-16, "with_the_methods'_highest_and_lowest_ionisation_energies": [3.4e-16, 4e-16]}, "kT = 3 eV": {"value": 2.5e-15, "with_the_methods'_highest_and_lowest_ionisation_energies": [2.4e-15, 2.7e-15]}, "kT = 5 eV": {"value": 1.5e-14, "with_the_methods'_highest_and_lowest_ionisation_energies": [1.5e-14, 1.6e-14]}, "kT = 10 eV": {"value": 7.3e-14, "with_the_methods'_highest_and_lowest_ionisation_energies": [7.3e-14, 7.5e-14]}}, "on_G₀W₀'s_levels": {"G₀W₀_levels_[binding_eV,kinetic_eV,electrons,make-up]": [[9.2, 19.0, 2, "67% P 3p"], [12.0, 28.9, 2, "60% C 2p, 23% P 3p"], [12.3, 23.9, 2, "43% H 1s, 28% C 2p"], [14.3, 26.8, 4, "59% C 2p, 35% H 1s"], [15.1, 23.3, 4, "55% C 2p, 32% H 1s"], [18.5, 20.0, 2, "32% P 3s, 28% H 1s"], [22.6, 34.6, 2, "52% C 2s, 37% H 1s"], [23.8, 25.8, 2, "43% C 2s, 29% H 1s"], [279.4, 435.5, 4, "99% C 1s", "DFT's"]], "BEB_cross_section_Å²": {"10 eV": 0.184, "12 eV": 0.624, "15 eV": 1.79, "20 eV": 4.38, "30 eV": 7.92, "50 eV": 10.5, "70 eV": 10.8, "100 eV": 10.2, "200 eV": 7.77, "500 eV": 4.41, "1000 eV": 2.64}, "its_peak": {"eV": 66, "Å²": 10.8}, "BEB_rate_coefficient_for_Maxwellian_electrons_m³_per_s": {"kT = 2 eV": 3.5e-16, "kT = 3 eV": 2.6e-15, "kT = 5 eV": 1.6e-14, "kT = 10 eV": 8e-14}, "agreement": "Its first level, at 9.16 eV, is 2% above ωB97M-V's vertical ionisation energy. Its peak is 8% above that on Hartree–Fock's levels, and its rate at kT = 3 eV is 5% above theirs."}, "in_ωB97M-V": {"dipole_moment_D": 1.23, "mean_polarisability_Å³": 8.2}, "atoms_in_ωB97X-D3(BJ)_Å": "P 0.000 0.000 0.000; H -0.936 0.412 0.981; C 1.400 1.069 0.550; H 2.297 0.789 -0.007; H 1.606 0.980 1.618; H 1.176 2.112 0.315; C 0.483 -1.594 0.794; H 0.761 -1.477 1.844; H -0.343 -2.303 0.720; H 1.332 -2.016 0.250", "run_times": ["ωB97X-D3(BJ) relaxations of a neutral species, with its vibrations, and its single points in four functionals and with spin–orbit coupling, and its ions at that structure, its Hartree–Fock orbitals and its dipole in small fields, in PySCF (10 atoms): 186 s on 4 vCPUs (AMD EPYC).", "ωB97X-D3(BJ) single points of a neutral and its cation, with the neutral's Hartree–Fock orbitals and G0W0 levels, in PySCF (10 atoms): 20 s on 4 vCPUs (AMD EPYC)."]}